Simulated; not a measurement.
{"formula": "TaIrSi", "space_group": "Pnma", "property": "surface energy and work function", "of": {"face": "(1 0 0)", "terminations": ["half a plane of Ta, with Ta at 0.31 Å beneath it as cut", "half a plane of Ta, with Ir at 0.77 Å beneath it as cut"]}, "method": {"name": "r²SCAN on a slab", "program": "dft", "known_error": "In our r²SCAN tests, work functions were 0.2 eV too low on average and up to 0.7 (37 faces of 16 crystals), and five elements' mean surface energies within 21% of measurement; compounds' are untested."}, "notes": ["The surface stress is rough: in our test on one face of a metal, it went from 0.8 to 1.9 N/m with the mesh and the thickness.", "The cut leaves half of one plane on each side, and a face that ends in a whole plane can have very different values.", "The cut breaks 21.8 Ta–Ir (2.90 to 2.97 Å), 16.4 Ta–Si (2.66 to 2.75 Å), 10.9 Ta–Ta (3.14 to 3.40 Å), 7.3 Ir–Ir (2.81 Å) and 7.3 Ir–Si (2.45 Å) bonds per nm², for the two new faces together.", "The slab's two sides differ, so its energy and stress are their means, and any pair of numbers is in the order of the terminations.", "The slab is bare and stoichiometric. A learned potential (PET-OMat) chose its cut and starting positions, from which r²SCAN relaxed it, with its middle held. A reconstruction may have been missed, and no other thickness was tried.", "The values leave out spin–orbit coupling."], "structure": {"cell": {"a": 6.401, "b": 3.78, "c": 7.275}, "sites": [["Ta", "4c", 0.024, 0.25, 0.1714], ["Ir", "4c", 0.145, 0.25, 0.5654], ["Si", "4c", 0.2686, 0.25, 0.8758]], "relaxed_in": "r²SCAN", "starting_structure": "a measured one from the Crystallography Open Database", "slab": {"atoms": 48, "thickness_A": 12.8, "surface_cell": {"a": 3.78, "b": 14.55, "gamma": 90.0}}}, "values": {"mean_surface_energy_J_per_m2": 3.16, "work_function_eV": [4.05, 4.23], "mean_tensile_surface_stress_averaged_over_directions_N_per_m": -0.2, "outer_atoms_move_out_from_slab_middle_A": [{"Ta": -0.23}, {"Ta": -0.53}]}, "ground_state": {"method": "r²SCAN", "program": "dft", "energy_above_hull_meV_per_atom": 0, "magnetic_order": "none"}, "notes_on_the_results": {"notes": ["Another cut of this face gives 3.08 J/m², as the mean of its two sides."]}, "run_times": {"this_property": ["The learned potential PET-OMat, first guess at the structure, which DFT may not use (12 atoms): 7 s on 4 vCPUs (Intel Xeon).", "The learned potential PET-OMat, screening and relaxations of candidate slabs, 3 runs (at most 112 atoms): from 38 s (1 face) to 5.6 min (13 faces) on 16 vCPUs, summing to 7.0 min.", "r²SCAN relaxation in a fixed cell, 5 runs (cell with vacuum): from 22 s (24 atoms, 60 k-points, 5 steps) to 2.2 min (48 atoms, 30 k-points, 8 steps) on 16 vCPUs (AMD EPYC), summing to 5.2 min.", "r²SCAN single point, 9 runs: from 14 s (12 atoms, 1,215 k-points) to 96 s (48 atoms, 60 k-points, cell with vacuum) on 16 vCPUs (AMD EPYC), summing to 6.0 min.", "Together these used 4.9 vCPU-hours.", "These runs were for 5 cuts of its faces together."]}}